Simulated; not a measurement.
{"formula": "YBi2", "space_group": "Pnma", "property": "electric field gradients and quadrupole couplings", "method": {"name": "r²SCAN+rVV10", "program": "dft", "known_error": "In our tests on 74 crystals, 83 quadrupole couplings of various elements lay typically 10% from the measured ones, and within 25% four times in five, though small ones can be far off."}, "notes": ["The gradients are for atoms at rest. Vzz is the tensor's principal value of largest size. A coupling is the size of eQVzz/h, for the isotope's tabulated quadrupole moment Q (Stone, IAEA, INDC(NDS)-0833, 2021, and for Bi arXiv:2503.19488). A site's number counts its element's sites in the structure's order. The gradients are calculated with harder PAW data than usual, which can change the gradients at elements other than Bi by about a tenth.", "Spin–orbit coupling is left out, which can move the gradients at and beside Bi. In our tests it moved some heavy elements' by next to nothing, and Bi's in Bi₂Se₃ by over half."], "caution": "Some of these results are doubtful; see the notes after them.", "structure": {"cell": {"a": 7.748, "b": 4.279, "c": 10.809}, "sites": [["Y", "4c", 0.219, 0.25, 0.1499], ["Bi", "4c", 0.0909, 0.25, 0.8262], ["Bi", "4c", 0.1332, 0.25, 0.4463]], "relaxed_in": "r²SCAN+rVV10", "starting_structure": "a calculated one from the Alexandria database"}, "values": {"sites": {"Y": {"Vzz_1e21_V_per_m2": 1.68, "asymmetry": 0.28}, "Bi1": {"Vzz_1e21_V_per_m2": 68.1, "asymmetry": 0.43, "Vzz_axis": "at 62° to its shortest bond (to Y)", "isotope": "209Bi", "quadrupole_coupling_size_MHz": 695, "highest_NQR_line_MHz": 114}, "Bi2": {"Vzz_1e21_V_per_m2": -82.0, "asymmetry": 0.11, "Vzz_axis": "at 90° to its shortest bond (to Bi)", "isotope": "209Bi", "quadrupole_coupling_size_MHz": 837, "highest_NQR_line_MHz": 139}}}, "ground_state": {"method": "r²SCAN+rVV10", "program": "dft", "energy_above_hull_meV_per_atom": 80, "magnetic_order": "none"}, "notes_on_the_results": {"notes": ["By Löwdin's projections, Bi1's p orbital along the axis of Vzz holds 1.02 electrons, and the two across it 1.29 each on average; Bi2's p orbital along the axis of Vzz holds 1.35 electrons, and the two across it 0.99 each on average. These counts move charge from anions to cations, so they compare only between sites with like neighbours, and to about 0.03 electron. In our tests such counts followed large changes of a gradient, but not always those of about 10%.", "At Y, a coarser mesh of k-points may change the gradient by up to a quarter, or by 0.04 × 10²¹ V/m² where it is small."]}, "run_times": {"this_property": ["r²SCAN+rVV10 single point with electric field gradients, 2 runs (12 atoms, 800 eV cutoff): 36 s (270 k-points) and 52 s (528 k-points) on 16 vCPUs (AMD EPYC).", "r²SCAN+rVV10 single point (12 atoms, 270 k-points): 17 s on 16 vCPUs (AMD EPYC).", "Together these used 28 vCPU-minutes."]}}